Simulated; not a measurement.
{"material": "amorphous As₂₆Si₂₃Te₅₁", "family": "infrared chalcogenide glasses", "design": {"base": "Te", "second": "Si", "second_percent": 23, "third": "As", "third_percent": 26, "fourth": null, "fourth_percent": 0}, "nominal_atomic_percent": {"As": 26.0, "Si": 23.0, "Te": 51.0}, "method": "One cell of this glass, which learned potentials quenched from the melt and DFT then relaxed. One cell's values scatter about the glass's. The melts were cooled under a load, which was chosen to bring six trial glasses near their measured densities. So fast a quench leaves more disorder than a real glass has, and the composition may really crystallise or unmix. VASP then calculated the cells in r²SCAN+rVV10 at one k-point, without spin. A cell counts as relaxed if no force is over 0.15 eV/Å. A learned potential proposes how the ions follow a strain or a field, and directions in which it slides are pinned. That can leave one cell's modulus a fifth too high. The moduli are Voigt's averages, an upper bound. Neighbours are counted within 0.4 Å of the sum of their covalent radii but not across four-membered rings, and their means are over the atoms. The mean bond length averages each kind of bond's median. The formation energy is from the elements' crystals and molecules, whose runs had their own cutoff and k-meshes, with no correction. The electrons' responses are plain r²SCAN's. The spectrum is of independent electrons on a finer mesh, with the empty bands raised by HSE06's shift. Tauc's line is fitted where α is 100,000 to 400,000 per cm. The index is at 1550 nm, from that spectrum alone. The index leaves out the defects' absorption, below the Tauc gap or under 0.25 eV in r²SCAN. A nearly gapless cell's index can be a fifth from the others'.", "check_against_measurements": {"summary": "Against measurements on chalcogenide films and glasses, this method's mean error, and its root-mean-square error in a change, were: density 3% low and 4% (32 cases, and 1 with no value); Young's modulus 14% low and 20% (32 cases); index 7% high and 11% (18 cases); dielectric constant κ 4% high and 24% (8 cases, and 2 with no value); Tauc gap 22% low and 29% (27 cases). Over amorphous materials of all sorts, they were 1% high and 2% for 50 bond lengths, and 1% high and 13% for 53 coordination numbers. Between like materials the Tauc gap did no better than predicting no change. There were too few cases to judge dielectric constant κ. No formation energy or thermal conductivity was compared.", "properties": {"density": {"bar": "met", "least_change_taken_as_resolved": "10%"}, "Young's modulus": {"bar": "missed, with an error in a change of 20%, against a bar of 13% and 44% for predicting no change", "least_change_taken_as_resolved": "22%"}, "refractive index": {"bar": "missed, with an error in a change of 11%, against a bar of 3.5% and 22% for predicting no change", "least_change_taken_as_resolved": "13%"}, "mean bond length": {"bar": "missed, with an error in a change of 2.7% among films, against a bar of 2% and 22% for predicting no change", "least_change_taken_as_resolved": "4%"}, "mean coordination number": {"bar": "missed, with an error in a change of 13% (15% among films), against a bar of 10% and 69% for predicting no change", "least_change_taken_as_resolved": "17%"}}, "failed": {"Tauc gap, between like materials": "an error in a change of 29%, against a bar of 9% and 24% for predicting no change"}}, "atoms_in_the_cell": {"As": 26, "Si": 23, "Te": 51}, "density_g_per_cm3": 4.603, "youngs_modulus_gpa": 15.933, "mean_coordination": 2.74, "mean_bond_length_angstrom": 2.544, "formation_energy_ev_per_atom": 0.057, "bulk_modulus_gpa": 13.201, "shear_modulus_gpa": 6.133, "failures": [], "structure_from_the_learned_potential": {"cubic_cell_side_angstrom": 14.817, "positions_angstrom": {"As": [[12.457, 12.302, 9.272], [3.196, 11.398, 11.929], [8.376, 12.773, 13.664], [7.782, 0.342, 3.362], [2.49, 2.512, 2.712], [1.346, 1.022, 4.365], [9.514, 14.151, 10.337], [1.84, 1.031, 10.413], [6.53, 7.44, 5.567], [13.424, 5.264, 8.885], [9.45, 6.975, 13.825], [6.135, 6.488, 8.904], [0.881, 5.274, 0.459], [13.544, 14.301, 12.204], [2.17, 3.476, 9.883], [5.52, 9.561, 6.478], [3.236, 6.315, 3.082], [3.446, 2.15, 6.899], [4.888, 6.062, 6.824], [0.956, 12.402, 11.447], [9.504, 12.853, 1.094], [13.547, 13.043, 3.246], [5.991, 7.037, 13.065], [6.207, 10.137, 10.36], [6.158, 12.157, 3.845], [10.94, 6.989, 4.326]], "Si": [[12.276, 9.15, 0.3], [0.164, 10.556, 12.761], [14.57, 11.245, 9.708], [13.074, 14.545, 9.819], [0.258, 1.314, 12.12], [13.125, 12.159, 6.975], [7.596, 0.669, 9.959], [8.847, 9.244, 14.143], [5.967, 12.307, 9.334], [7.325, 13.246, 2.051], [10.101, 4.986, 3.41], [12.705, 6.301, 2.828], [0.263, 14.741, 2.547], [1.251, 3.912, 13.424], [6.719, 8.814, 8.42], [2.515, 12.369, 3.199], [3.844, 10.25, 9.967], [3.712, 8.09, 6.962], [9.958, 6.63, 8.145], [11.582, 6.217, 6.485], [9.441, 14.675, 12.649], [0.46, 3.59, 2.046], [3.232, 4.174, 4.255]], "Te": [[3.093, 14.019, 5.029], [2.062, 1.545, 13.867], [6.678, 5.173, 14.72], [7.243, 0.621, 7.456], [5.495, 1.19, 2.367], [12.923, 14.256, 5.562], [8.067, 1.86, 13.409], [11.212, 5.877, 10.211], [0.414, 11.125, 3.824], [2.047, 8.028, 5.153], [4.293, 10.653, 2.744], [2.329, 9.624, 13.686], [5.841, 14.104, 11.122], [4.615, 3.017, 9.056], [7.867, 2.998, 10.848], [3.77, 5.137, 0.535], [9.646, 0.688, 1.535], [11.092, 1.161, 9.327], [11.923, 7.619, 13.138], [8.03, 10.41, 4.36], [13.594, 1.724, 1.614], [13.903, 3.539, 12.152], [1.896, 4.238, 6.402], [2.679, 8.136, 9.301], [14.418, 4.921, 4.034], [9.793, 2.9, 4.698], [5.307, 2.959, 5.14], [3.004, 4.901, 11.934], [10.101, 9.532, 1.519], [13.958, 8.259, 1.939], [10.054, 12.334, 4.708], [6.365, 9.345, 14.458], [5.734, 14.031, 0.296], [5.767, 7.143, 3.079], [11.321, 4.932, 1.214], [7.643, 4.607, 3.418], [0.553, 11.057, 7.297], [0.115, 0.759, 8.43], [7.642, 12.707, 7.481], [1.934, 13.576, 1.069], [8.154, 6.972, 11.549], [11.604, 0.816, 13.42], [12.153, 3.83, 6.994], [14.058, 9.088, 10.912], [9.227, 9.067, 8.122], [11.883, 10.433, 5.631], [9.719, 10.865, 12.416], [13.291, 11.372, 14.453], [13.651, 7.381, 7.275], [3.642, 12.165, 8.324], [8.054, 5.04, 7.781]]}}, "structure_relaxed_by_dft": {"cubic_cell_side_angstrom": 14.863, "positions_angstrom": {"As": [[12.452, 12.371, 9.243], [3.155, 11.327, 11.962], [8.449, 12.833, 13.838], [7.885, 0.4, 3.462], [2.486, 2.515, 2.694], [1.322, 1.061, 4.388], [9.565, 14.216, 10.444], [1.827, 0.995, 10.418], [6.64, 7.418, 5.55], [13.542, 5.34, 8.95], [9.408, 6.991, 13.867], [6.087, 6.496, 8.902], [0.89, 5.312, 0.42], [13.574, 14.278, 12.207], [2.007, 3.461, 9.909], [5.573, 9.53, 6.401], [3.43, 6.304, 2.902], [3.428, 2.264, 6.935], [4.906, 6.096, 6.761], [0.927, 12.425, 11.487], [9.685, 12.928, 1.168], [13.616, 13.095, 3.221], [5.937, 7.136, 13.043], [6.133, 10.064, 10.361], [6.263, 12.225, 3.944], [10.951, 6.942, 4.298]], "Si": [[12.208, 9.247, 0.279], [0.06, 10.605, 12.801], [14.56, 11.299, 9.728], [13.078, 14.6, 9.823], [0.23, 1.257, 12.121], [13.185, 12.204, 6.971], [7.603, 0.618, 10.085], [8.803, 9.279, 14.184], [5.978, 12.269, 9.411], [7.512, 13.276, 2.191], [10.192, 4.909, 3.4], [12.734, 6.34, 2.77], [0.316, 14.787, 2.545], [1.211, 3.926, 13.432], [6.714, 8.804, 8.396], [2.594, 12.448, 3.214], [3.779, 10.249, 9.937], [3.669, 8.128, 6.845], [9.994, 6.571, 8.168], [11.609, 6.177, 6.467], [9.449, 14.732, 12.757], [0.494, 3.649, 2.036], [3.276, 4.204, 4.164]], "Te": [[3.127, 14.12, 5.037], [2.055, 1.562, 13.845], [6.69, 5.397, 14.829], [7.204, 0.56, 7.583], [5.586, 1.147, 2.445], [13.009, 14.313, 5.547], [7.981, 1.803, 13.557], [11.261, 5.804, 10.238], [0.478, 11.184, 3.79], [2.036, 8.106, 5.028], [4.432, 10.78, 2.731], [2.192, 9.614, 13.739], [5.936, 13.994, 11.282], [4.495, 3.143, 9.133], [7.812, 2.963, 11.001], [3.723, 5.125, 0.421], [9.813, 0.72, 1.641], [11.116, 1.246, 9.478], [11.822, 7.78, 13.103], [8.116, 10.451, 4.539], [13.724, 1.729, 1.561], [13.917, 3.496, 12.155], [1.942, 4.39, 6.314], [2.569, 8.191, 9.153], [14.437, 4.971, 4.0], [10.11, 2.841, 4.75], [5.315, 3.017, 5.215], [2.94, 4.944, 11.906], [10.036, 9.596, 1.546], [13.931, 8.346, 1.871], [10.085, 12.499, 4.864], [6.307, 9.43, 14.423], [5.926, 14.048, 0.364], [6.021, 6.96, 2.987], [11.355, 4.927, 1.162], [7.739, 4.493, 3.545], [0.529, 11.034, 7.331], [0.119, 0.71, 8.424], [7.753, 12.706, 7.662], [2.047, 13.661, 1.081], [8.116, 6.973, 11.583], [11.664, 0.732, 13.549], [12.344, 3.83, 7.051], [14.053, 9.127, 10.914], [9.242, 9.008, 8.196], [11.889, 10.512, 5.613], [9.658, 10.942, 12.452], [13.227, 11.477, 14.477], [13.633, 7.415, 7.304], [3.641, 12.283, 8.419], [8.036, 5.003, 7.898]]}}, "run_times": ["melt and quench on a learned NEP in LAMMPS, and an anneal on PET-MAD-S 1.6, 6 runs (100 atoms): 979 to 1,030 s each on 4 vCPUs (AMD EPYC).", "r²SCAN+rVV10 relaxation in VASP, 6 runs (100 atoms): 479 to 1,575 s each on 16 vCPUs (AMD EPYC, Intel Xeon).", "r²SCAN response to a field in VASP, 3 runs (100 atoms): 1,341 to 1,469 s each on 16 vCPUs (Intel Xeon).", "r²SCAN+rVV10 force constants in VASP, 3 runs (100 atoms): 758 to 871 s each on 16 vCPUs (AMD EPYC).", "r²SCAN+rVV10 elastic constants in VASP, 6 runs (100 atoms): 931 to 1,428 s each on 16 vCPUs (AMD EPYC).", "HSE06 levels in VASP, 4 runs (100 atoms): 158 to 213 s each on 16 vCPUs (AMD EPYC, Intel Xeon).", "r²SCAN optical spectrum in VASP, 4 runs (100 atoms): 677 to 1,298 s each on 16 vCPUs (AMD EPYC).", "r²SCAN response to a field in VASP, with no result: 10,330 s on 16 vCPUs (AMD EPYC)."]}